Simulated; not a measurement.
{"formula": "Ag4TeS", "space_group": "Imma", "property": "relaxed structure and formation energy", "method": {"name": "r²SCAN", "program": "dft", "known_error": "On compounds other than oxides and halides in our tests, it missed measured formation enthalpies by 0.06 eV per atom and volumes by 1.6% on average. Its competing phases and elements may have used any of our builds. Put on one zero, their energies agreed within 0.13 meV per atom in nine of ten, but about one magnetic run in fifty ended in another state."}, "notes": ["A learned potential took the relaxation's first steps, and DFT finished it. No distortion of lower symmetry was looked for, except any that an order of spins or orbitals brings, so the crystal may be unstable against one.", "The values with spin–orbit coupling rest on a further run, with no atom moved. All the others leave it out.", "The hull is built from a list of measured and predicted phases of these elements, in the same method. Most of those were relaxed by a learned potential and then loosely by DFT, which in a few left the potential's cell as it was.", "In our tests the cohesive energies of 22 transition metals missed by 0.4 eV per atom on average, and a compound carries its elements' errors in proportion.", "A label such as Ag1 counts that element's sites, in the structure's order.", "The formation energy is relative to fcc Ag, trigonal Te and orthorhombic S₈.", "Our list of phases has no other structure of this formula, so none was compared.", "r²SCAN puts Cu's and Ag's filled d levels too high, so such a compound's gap is typically 0.6 to 1.1 eV too narrow, and can close."], "caution": "Some of these results are doubtful; see the notes after them.", "structure": {"cell": {"a": 6.335, "b": 6.827, "c": 12.325}, "sites": [["Ag", "8f", 0.2357, 0, 0], ["Ag", "8g", 0.25, 0.0371, 0.25], ["Te", "4e", 0, 0.25, 0.6309], ["S", "4e", 0, 0.25, 0.1199]], "relaxed_in": "r²SCAN", "before_relaxation": {"source": "a calculated one from the Alexandria database", "space_group": "Imma", "cell": {"a": 6.279, "b": 6.917, "c": 12.481}, "sites": [["Ag", "8f", 0.2422, 0, 0], ["Ag", "8g", 0.25, 0.0387, 0.25], ["Te", "4e", 0, 0.25, 0.6332], ["S", "4e", 0, 0.25, 0.1182]]}}, "values": {"formation_energy_eV_per_atom": -0.061, "energy_above_hull_meV_per_atom": 53, "cohesive_energy_eV_per_atom": 2.85, "band_gap_eV": 0.0, "states_at_fermi_level_per_eV_per_atom": 0.012, "unenhanced_sommerfeld_coefficient_mJ_per_K2_per_mol_of_atoms": 0.03, "density_g_per_cm3": 7.37, "volume_Å3_per_atom": 22.21, "magnetic_order": "none", "formation_energy_with_spin_orbit_eV_per_atom": -0.056, "band_gap_with_spin_orbit_eV": 0.0, "states_at_fermi_level_with_spin_orbit_per_eV_per_atom": 0.011, "dimensions_of_bonding": 3, "is_polar": false, "nearest_neighbours_Å": {"Ag–S": 2.68, "Ag–Te": 2.88}, "neighbours": {"Ag1": "2 S at 2.71 Å, 2 Te at 2.88 Å and 6 Ag at 2.99 to 3.41 Å [AgS₂Te₂ tetrahedron, angles 105 to 113°]", "Ag2": "2 S at 2.68 Å, 5 Ag (1 at 2.91, 2 at 3.09 and 2 at 3.17 Å) and 2 Te at 2.92 Å [AgS₂Te₂ tetrahedron, angles 96 to 114°]", "Te": "8 Ag (4 at 2.88 and 4 at 2.92 Å) [TeAg₈ cube]", "S": "8 Ag (4 at 2.68 and 4 at 2.71 Å) [SAg₈ cube]"}, "lowest_mixture_of_other_formulas": [{"formula": "Ag2S", "space_group": "Cmcm", "share_of_atoms": 0.5, "formation_energy_eV_per_atom": -0.125, "structure_is_from": "the Materials Project"}, {"formula": "Ag2Te", "space_group": "P2_1/c", "share_of_atoms": 0.5, "formation_energy_eV_per_atom": -0.103, "structure_is_from": "our own calculations"}], "energy_above_that_mixture_meV_per_atom": 53}, "measured": ["Measured on Ag4TeS (cervelleite, P21/c): density 8.53 g/cm³ (X-ray density)."], "notes_on_the_results": {"notes": ["The states at the Fermi level are averaged over about 0.1 eV. The mesh of k-points doesn't resolve so few, so they and the Sommerfeld coefficient are only rough.", "Through its 2 Te and 2 S, each Ag shares edges with 6 Ag, and corners with 16 Ag (Ag–S/Te–Ag 101 to 174°).", "The relaxed crystal is itself among the listed phases, one from Alexandria.", "No lower state came from starting with parallel spins.", "It has no gap, as the valence and conduction bands overlap, by at least 0.05 eV.", "With spin–orbit coupling any gap is at most 0.05 eV."]}, "run_times": {"relaxation_and_ground_state": ["The learned potential PET-MAD, first guess at the structure, which DFT may not use (12 atoms): 10 s on 4 vCPUs (Intel Xeon).", "r²SCAN single point, 5 runs (12 atoms): from 10 s (135 k-points, light settings) to 25 s (320 k-points) on 4 vCPUs (AMD EPYC), summing to 83 s.", "r²SCAN relaxation (12 atoms, 147 k-points, 7 steps): 15 s on 16 vCPUs (AMD EPYC).", "r²SCAN single point with band energies, 2 runs (12 atoms, 180 k-points): 16 s (bands at 153 k-points) and 27 s (bands at 521 k-points) on 16 vCPUs (AMD EPYC).", "r²SCAN single point with band energies, 3 runs (12 atoms, 180 k-points): from 19 s (bands at 20 k-points) to 21 s (bands at 25 k-points) on 4 vCPUs (AMD EPYC), summing to 61 s.", "r²SCAN single point with density of states (12 atoms, 75 k-points, 600-point k-mesh for the density of states): 13 s on 16 vCPUs (AMD EPYC).", "r²SCAN+SOC single point with density of states (12 atoms, 75 k-points, 600-point k-mesh for the density of states): 3.4 min on 16 vCPUs (AMD EPYC).", "r²SCAN+SOC single point with band energies, 2 runs (12 atoms, 75 k-points): 14 s (bands at 12 k-points) and 35 s (with a search for the band edges over many further k-points) on 16 vCPUs (AMD EPYC).", "Together these used 96 vCPU-minutes."]}}